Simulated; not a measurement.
{"formula": "CrRh4Pt4", "space_group": "I4/mmm", "property": "magnetic ground state among collinear orders", "method": {"name": "r²SCAN", "program": "dft", "known_error": "On metals of V to Ni other than oxides and halides in our tests, it told rightly whether a magnet has a net moment or is an antiferromagnet in 82 of 96, made strong magnets' net moments 14% too large on average, and gave moments to 13 of 22 that have no magnetic order. Its competing phases and elements may have used any of our builds. Put on one zero, their energies agreed within 0.13 meV per atom in nine of ten, but about one magnetic run in fifty ended in another state."}, "notes": ["The moments are spins alone, and a site's is that within a sphere whose radius is about 0.4 of its atom's shortest bond.", "The values with spin–orbit coupling rest on a further run, with no atom moved and the spins started along c. All the others leave it out.", "The polarisation is averaged over about 0.1 eV.", "Moments that are too large can reverse the polarisation's sign, as they do in iron.", "r²SCAN puts the magnetic metals Cr, Fe and Co too low in energy beside many of their compounds, so one that has been made can seem unstable, most of all where that element is among its competing phases.", "In our tests r²SCAN made most magnetic metals' net moments too large, a few by over half. A weak moment can be several times too large, and even a large one may not be real."], "caution": "Some of these results are doubtful; see the notes after them.", "structure": {"cell": {"a": 8.18, "c": 3.852}, "sites": [["Cr", "2a", 0, 0, 0], ["Rh", "8h", 0.3381, 0.3381, 0], ["Pt", "8i", 0.3255, 0, 0]], "relaxed_in": "r²SCAN", "starting_structure": "a calculated one, made by putting other elements into a structure from the Materials Project or the Crystallography Open Database and relaxing it with the learned potential PET-OMat"}, "values": {"magnetic_order": "ferrimagnetic", "kind_of_order_is_decided_in_this_method": true, "net_moment_μB_per_formula_unit": 0.43, "magnetisation_T": 0.039, "site_moments_μB": {"Cr": 2.59, "Rh": -0.46, "Pt": -0.12}, "spin_polarisation_at_fermi_level_percent": 17, "with_spin_orbit": {"sizes_of_spin_moments_μB": {"Cr": 2.62, "Rh": 0.51, "Pt": 0.15}, "net_spin_moment_μB_per_formula_unit": 0.21}, "without_it_on_the_same_k_points": {"sizes_of_spin_moments_μB": {"Cr": 2.63, "Rh": 0.52, "Pt": 0.15}, "net_spin_moment_μB_per_formula_unit": 0.16}, "list_of_orders": [{"order": "parallel spins on Cr", "energy_meV_per_magnetic_atom": 0}, {"order": "spins opposed in none of the Cr–Cr pairs at 3.85 Å and 1/4 at 6.10 Å", "energy_meV_per_magnetic_atom": 43}, {"order": "spins opposed in none of the Cr–Cr pairs at 3.85 Å and all at 6.10 Å", "energy_meV_per_magnetic_atom": 87}, {"order": "spins opposed in all of the Cr–Cr pairs at 3.85 Å and half at 6.10 Å", "energy_meV_per_magnetic_atom": 88}]}, "ground_state": {"method": "r²SCAN", "program": "dft", "energy_above_hull_meV_per_atom": 4}, "notes_on_the_results": {"notes": ["By their coarse meshes of k-points, the list's energies can be several meV off.", "The sites' moments are largely cancelled by an opposed spin that is spread over the other atoms and between them.", "This is the lowest state found from seven collinear starts. The list's distances and energies, per Cr, are from rougher runs with fewer k-points, on the structure relaxed from parallel spins. With the two compared states relaxed and with the full k-points, the best other state of short period whose large spins aren't parallel (spins opposed in none of the pairs at 3.85 Å and all at 6.10 Å) lies 74 meV per Cr higher. An order that turns over less often, as with two layers up and two down, or unevenly, as with one spin in four, lies closer to parallel spins, at +51 meV per Cr with the full k-points, but isn't counted as the best other state. The list leaves out further states, from +92 up."]}}